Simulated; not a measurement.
{"material": "amorphous Ca₂Ga₂O₅ on 4H-SiC", "family": "amorphous insulators on GaN and silicon carbide", "design": {"channel": "4H-SiC", "host": "Ca", "guest": "Ga", "share": 0.5, "nitrogen": 0}, "what": "one periodic stack of amorphous Ca₂Ga₂O₅ and 4H-SiC(0001), with two interfaces", "formula": "Ca24Ga24C120H24O72Si120", "method": "Quenched from the melt with the learned potential PET-MAD, and partly relaxed in r²SCAN with the channel's inner planes held. The barriers use this stack's line-up, HSE06 edges for the channel, and dielectric-dependent PBE0 edges for the vibrating glass. The channel is two mirrored halves, whose backs are capped with hydrogen and face each other across a gap.", "check_against_measurements": {"summary": "Barriers for holes were compared with 18 photoemission values from three groups, mostly of simple oxides on GaN. A change of insulator within one group's values was 0.63 eV off, against 1.03 eV for predicting no change, but among the metal oxides alone it was hardly better than predicting no change. Barriers for electrons failed the same check (1.6 eV off, no better than no change), and oxynitrides, the interface's own dipole and the other properties are unchecked.", "properties": {"barrier for holes": {"bar": "missed, with an error in a change of 0.63 eV, where 0.5 was allowed and predicting no change gives 1.03", "least_change_taken_as_resolved": "0.65 eV"}}, "failed": {"barrier for electrons": "an error in a change of 1.63 eV, against a bar of 0.50 and 1.60 for predicting no change"}}, "known_limit": "Against 12 measured cases on GaN and SiC, ten of this method's conduction edges were within about 0.8 eV, as often high as low. MgO's was about 3 eV too low, and that of an oxide of Al and Ti 1.5 eV too high. So a change in the barrier for electrons between insulators was no better than predicting none.", "caveats": ["By our own rule, a cell is partly crystallised if its cations' strongest Bragg peak is over half a perfect crystal's. Glassy ones have 0.15 to 0.4 of it, and some lie between.", "The hybrid's gaps of these glasses can miss those of real films by about 2 eV either way. Silica's is 9.9 eV against a measured 8.9 (Afanas'ev and Stesmans, 2000), and MgO's barriers on GaN are 2.3 eV for holes and 0.1 for electrons, against a measured 1.2 and 2.8 (Supardan and colleagues, 2019)."], "quench_ps": 13.8, "partly_crystallised": false, "strongest_bragg_peak_of_the_cations": 0.3, "barriers_ev": {"electrons": -1.438, "holes": 3.624}, "r2scan_gap_at_one_k_point_ev": 0.843, "largest_force_left_ev_angstrom": 0.466, "structure_from_learned_potential": {"lattice_angstrom": [[9.228, 5.328, 0.0], [-9.228, 5.328, 0.0], [0.0, 0.0, 48.128]], "sites_fractional": [["Si", 0.0019, 0.5043, 0.5706], ["Si", 0.1697, 0.8398, 0.5714], ["Si", 0.0047, 0.0072, 0.5684], ["Si", 0.1712, 0.3419, 0.5692], ["Si", 0.3376, 0.6727, 0.5706], ["Si", 0.3397, 0.1776, 0.5701], ["Si", 0.5023, 0.5075, 0.5683], ["Si", 0.6717, 0.8379, 0.5696], ["Si", 0.5024, 0.003, 0.5706], ["Si", 0.6669, 0.3384, 0.5691], ["Si", 0.8364, 0.6724, 0.5716], ["Si", 0.8318, 0.1701, 0.5691], ["C", 0.1692, 0.6718, 0.5573], ["C", 0.337, 0.0068, 0.5576], ["C", 0.1719, 0.1739, 0.5563], ["C", 0.3352, 0.5062, 0.556], ["C", 0.5035, 0.8383, 0.5567], ["C", 0.5026, 0.3399, 0.5556], ["C", 0.6709, 0.6714, 0.5562], ["C", 0.8363, 0.0061, 0.556], ["C", 0.6669, 0.1702, 0.5567], ["C", 0.8353, 0.5046, 0.557], ["C", 0.0027, 0.8381, 0.5571], ["C", 0.0003, 0.3363, 0.5567], ["Si", 0.167, 0.6677, 0.5179], ["Si", 0.3338, 0.0009, 0.5179], ["Si", 0.1678, 0.1679, 0.5172], ["Si", 0.3334, 0.5012, 0.5171], ["Si", 0.5002, 0.834, 0.5176], ["Si", 0.5003, 0.3343, 0.5169], ["Si", 0.6678, 0.6674, 0.5174], ["Si", 0.8336, 0.0009, 0.517], ["Si", 0.6666, 0.167, 0.5173], ["Si", 0.8338, 0.5013, 0.5177], ["Si", 0.0002, 0.8335, 0.5177], ["Si", 0.9998, 0.3337, 0.5174], ["C", 0.1667, 0.5, 0.5041], ["C", 0.3333, 0.8333, 0.5041], ["C", 0.1667, 1.0, 0.5041], ["C", 0.3333, 0.3333, 0.5041], ["C", 0.5, 0.6667, 0.5041], ["C", 0.5, 0.1667, 0.5041], ["C", 0.6667, 0.5, 0.5041], ["C", 0.8333, 0.8333, 0.5041], ["C", 0.6667, 1.0, 0.5041], ["C", 0.8333, 0.3333, 0.5041], ["C", 0.0, 0.6667, 0.5041], ["C", 0.0, 0.1667, 0.5041], ["Si", 0.1667, 0.5, 0.4648], ["Si", 0.3333, 0.8333, 0.4648], ["Si", 0.1667, 1.0, 0.4648], ["Si", 0.3333, 0.3333, 0.4648], ["Si", 0.5, 0.6667, 0.4648], ["Si", 0.5, 0.1667, 0.4648], ["Si", 0.6667, 0.5, 0.4648], ["Si", 0.8333, 0.8333, 0.4648], ["Si", 0.6667, 1.0, 0.4648], ["Si", 0.8333, 0.3333, 0.4648], ["Si", 0.0, 0.6667, 0.4648], ["Si", 0.0, 0.1667, 0.4648], ["C", 0.1667, 0.6667, 0.4517], ["C", 0.3333, 0.0, 0.4517], ["C", 0.1667, 0.1667, 0.4517], ["C", 0.3333, 0.5, 0.4517], ["C", 0.5, 0.8333, 0.4517], ["C", 0.5, 0.3333, 0.4517], ["C", 0.6667, 0.6667, 0.4517], ["C", 0.8333, 0.0, 0.4517], ["C", 0.6667, 0.1667, 0.4517], ["C", 0.8333, 0.5, 0.4517], ["C", 0.0, 0.8333, 0.4517], ["C", 0.0, 0.3333, 0.4517], ["Si", 0.1667, 0.6667, 0.4124], ["Si", 0.3333, 0.0, 0.4124], ["Si", 0.1667, 0.1667, 0.4124], ["Si", 0.3333, 0.5, 0.4124], ["Si", 0.5, 0.8333, 0.4124], ["Si", 0.5, 0.3333, 0.4124], ["Si", 0.6667, 0.6667, 0.4124], ["Si", 0.8333, 0.0, 0.4124], ["Si", 0.6667, 0.1667, 0.4124], ["Si", 0.8333, 0.5, 0.4124], ["Si", 0.0, 0.8333, 0.4124], ["Si", 0.0, 0.3333, 0.4124], ["C", 1.0, 0.5, 0.3995], ["C", 0.1667, 0.8333, 0.3995], ["C", 0.0, 0.0, 0.3995], ["C", 0.1667, 0.3333, 0.3995], ["C", 0.3333, 0.6667, 0.3995], ["C", 0.3333, 0.1667, 0.3995], ["C", 0.5, 0.5, 0.3995], ["C", 0.6667, 0.8333, 0.3995], ["C", 0.5, 1.0, 0.3995], ["C", 0.6667, 0.3333, 0.3995], ["C", 0.8333, 0.6667, 0.3995], ["C", 0.8333, 0.1667, 0.3995], ["Si", 1.0, 0.5, 0.3601], ["Si", 0.1667, 0.8333, 0.3601], ["Si", 0.0, 0.0, 0.3601], ["Si", 0.1667, 0.3333, 0.3601], ["Si", 0.3333, 0.6667, 0.3601], ["Si", 0.3333, 0.1667, 0.3601], ["Si", 0.5, 0.5, 0.3601], ["Si", 0.6667, 0.8333, 0.3601], ["Si", 0.5, 1.0, 0.3601], ["Si", 0.6667, 0.3333, 0.3601], ["Si", 0.8333, 0.6667, 0.3601], ["Si", 0.8333, 0.1667, 0.3601], ["C", 0.1667, 0.6667, 0.347], ["C", 0.3333, 0.0, 0.347], ["C", 0.1667, 0.1667, 0.347], ["C", 0.3333, 0.5, 0.347], ["C", 0.5, 0.8333, 0.347], ["C", 0.5, 0.3333, 0.347], ["C", 0.6667, 0.6667, 0.347], ["C", 0.8333, 0.0, 0.347], ["C", 0.6667, 0.1667, 0.347], ["C", 0.8333, 0.5, 0.347], ["C", 0.0, 0.8333, 0.347], ["C", 0.0, 0.3333, 0.347], ["H", 0.1667, 0.6667, 0.3248], ["H", 0.3333, 0.0, 0.3248], ["H", 0.1667, 0.1667, 0.3248], ["H", 0.3333, 0.5, 0.3248], ["H", 0.5, 0.8333, 0.3248], ["H", 0.5, 0.3333, 0.3248], ["H", 0.6667, 0.6667, 0.3248], ["H", 0.8333, 0.0, 0.3248], ["H", 0.6667, 0.1667, 0.3248], ["H", 0.8333, 0.5, 0.3248], ["H", 0.0, 0.8333, 0.3248], ["H", 0.0, 0.3333, 0.3248], ["Si", 0.9969, 0.5, 0.998], ["Si", 0.1691, 0.8398, 0.9982], ["Si", 0.999, 0.0031, 0.0099], ["Si", 0.161, 0.3331, 0.9998], ["Si", 0.3367, 0.6632, 0.998], ["Si", 0.3294, 0.1669, 0.9991], ["Si", 0.5026, 0.4982, 0.9985], ["Si", 0.6712, 0.8314, 0.9979], ["Si", 0.4985, 0.996, 0.9985], ["Si", 0.6605, 0.3268, 0.9987], ["Si", 0.8341, 0.6686, 0.9992], ["Si", 0.8298, 0.1681, 0.0001], ["C", 0.1675, 0.6688, 0.0111], ["C", 0.3335, 0.0011, 0.0126], ["C", 0.1659, 0.1694, 0.0142], ["C", 0.3334, 0.4968, 0.0124], ["C", 0.5025, 0.831, 0.0118], ["C", 0.4976, 0.3314, 0.0129], ["C", 0.6675, 0.6659, 0.0127], ["C", 0.8311, 0.0009, 0.0139], ["C", 0.6629, 0.1639, 0.0132], ["C", 0.8303, 0.4991, 0.0119], ["C", 0.0006, 0.835, 0.0133], ["C", 0.9968, 0.3348, 0.0132], ["Si", 0.1674, 0.6672, 0.051], ["Si", 0.3342, 0.0001, 0.0516], ["Si", 0.168, 0.1685, 0.0534], ["Si", 0.3337, 0.5, 0.0516], ["Si", 0.5002, 0.8324, 0.0513], ["Si", 0.5, 0.333, 0.0517], ["Si", 0.6659, 0.6658, 0.0517], ["Si", 0.8315, 0.0, 0.0533], ["Si", 0.6655, 0.1666, 0.0519], ["Si", 0.8322, 0.4992, 0.0514], ["Si", 0.0002, 0.8323, 0.0531], ["Si", 0.9995, 0.3346, 0.052], ["C", 0.1667, 0.5, 0.0653], ["C", 0.3333, 0.8333, 0.0653], ["C", 0.1667, 1.0, 0.0653], ["C", 0.3333, 0.3333, 0.0653], ["C", 0.5, 0.6667, 0.0653], ["C", 0.5, 0.1667, 0.0653], ["C", 0.6667, 0.5, 0.0653], ["C", 0.8333, 0.8333, 0.0653], ["C", 0.6667, 1.0, 0.0653], ["C", 0.8333, 0.3333, 0.0653], ["C", 0.0, 0.6667, 0.0653], ["C", 0.0, 0.1667, 0.0653], ["Si", 0.1667, 0.5, 0.1046], ["Si", 0.3333, 0.8333, 0.1046], ["Si", 0.1667, 1.0, 0.1046], ["Si", 0.3333, 0.3333, 0.1046], ["Si", 0.5, 0.6667, 0.1046], ["Si", 0.5, 0.1667, 0.1046], ["Si", 0.6667, 0.5, 0.1046], ["Si", 0.8333, 0.8333, 0.1046], ["Si", 0.6667, 1.0, 0.1046], ["Si", 0.8333, 0.3333, 0.1046], ["Si", 0.0, 0.6667, 0.1046], ["Si", 0.0, 0.1667, 0.1046], ["C", 0.1667, 0.6667, 0.1177], ["C", 0.3333, 0.0, 0.1177], ["C", 0.1667, 0.1667, 0.1177], ["C", 0.3333, 0.5, 0.1177], ["C", 0.5, 0.8333, 0.1177], ["C", 0.5, 0.3333, 0.1177], ["C", 0.6667, 0.6667, 0.1177], ["C", 0.8333, 0.0, 0.1177], ["C", 0.6667, 0.1667, 0.1177], ["C", 0.8333, 0.5, 0.1177], ["C", 0.0, 0.8333, 0.1177], ["C", 0.0, 0.3333, 0.1177], ["Si", 0.1667, 0.6667, 0.157], ["Si", 0.3333, 0.0, 0.157], ["Si", 0.1667, 0.1667, 0.157], ["Si", 0.3333, 0.5, 0.157], ["Si", 0.5, 0.8333, 0.157], ["Si", 0.5, 0.3333, 0.157], ["Si", 0.6667, 0.6667, 0.157], ["Si", 0.8333, 0.0, 0.157], ["Si", 0.6667, 0.1667, 0.157], ["Si", 0.8333, 0.5, 0.157], ["Si", 0.0, 0.8333, 0.157], ["Si", 0.0, 0.3333, 0.157], ["C", 1.0, 0.5, 0.1699], ["C", 0.1667, 0.8333, 0.1699], ["C", 0.0, 0.0, 0.1699], ["C", 0.1667, 0.3333, 0.1699], ["C", 0.3333, 0.6667, 0.1699], ["C", 0.3333, 0.1667, 0.1699], ["C", 0.5, 0.5, 0.1699], ["C", 0.6667, 0.8333, 0.1699], ["C", 0.5, 1.0, 0.1699], ["C", 0.6667, 0.3333, 0.1699], ["C", 0.8333, 0.6667, 0.1699], ["C", 0.8333, 0.1667, 0.1699], ["Si", 1.0, 0.5, 0.2093], ["Si", 0.1667, 0.8333, 0.2093], ["Si", 0.0, 0.0, 0.2093], ["Si", 0.1667, 0.3333, 0.2093], ["Si", 0.3333, 0.6667, 0.2093], ["Si", 0.3333, 0.1667, 0.2093], ["Si", 0.5, 0.5, 0.2093], ["Si", 0.6667, 0.8333, 0.2093], ["Si", 0.5, 1.0, 0.2093], ["Si", 0.6667, 0.3333, 0.2093], ["Si", 0.8333, 0.6667, 0.2093], ["Si", 0.8333, 0.1667, 0.2093], ["C", 0.1667, 0.6667, 0.2224], ["C", 0.3333, 0.0, 0.2224], ["C", 0.1667, 0.1667, 0.2224], ["C", 0.3333, 0.5, 0.2224], ["C", 0.5, 0.8333, 0.2224], ["C", 0.5, 0.3333, 0.2224], ["C", 0.6667, 0.6667, 0.2224], ["C", 0.8333, 0.0, 0.2224], ["C", 0.6667, 0.1667, 0.2224], ["C", 0.8333, 0.5, 0.2224], ["C", 0.0, 0.8333, 0.2224], ["C", 0.0, 0.3333, 0.2224], ["H", 0.1667, 0.6667, 0.2446], ["H", 0.3333, 0.0, 0.2446], ["H", 0.1667, 0.1667, 0.2446], ["H", 0.3333, 0.5, 0.2446], ["H", 0.5, 0.8333, 0.2446], ["H", 0.5, 0.3333, 0.2446], ["H", 0.6667, 0.6667, 0.2446], ["H", 0.8333, 0.0, 0.2446], ["H", 0.6667, 0.1667, 0.2446], ["H", 0.8333, 0.5, 0.2446], ["H", 0.0, 0.8333, 0.2446], ["H", 0.0, 0.3333, 0.2446], ["Ga", 0.4174, 0.4523, 0.8065], ["Ca", 0.9767, 0.3059, 0.9376], ["O", 0.5604, 0.125, 0.657], ["O", 0.6531, 0.1107, 0.7139], ["O", 0.4974, 0.5075, 0.6023], ["O", 0.8384, 0.4863, 0.8182], ["Ga", 0.8248, 0.0741, 0.7844], ["O", 0.7053, 0.8455, 0.9652], ["O", 0.8357, 0.2886, 0.8604], ["O", 0.3612, 0.2692, 0.82], ["O", 0.984, 0.6097, 0.8808], ["O", 0.156, 0.8907, 0.8399], ["Ga", 0.3122, 0.6334, 0.837], ["Ca", 0.7039, 0.5077, 0.9421], ["Ga", 0.634, 0.1847, 0.8733], ["O", 0.1915, 0.0159, 0.7744], ["O", 0.6338, 0.3638, 0.8673], ["Ga", 0.6227, 0.1411, 0.7499], ["Ca", 0.1778, 0.672, 0.6298], ["Ca", 0.3996, 0.3472, 0.8651], ["O", 0.9553, 0.0921, 0.9202], ["Ca", 0.9693, 0.4168, 0.7934], ["O", 0.654, 0.3351, 0.6031], ["Ga", 0.6546, 0.0554, 0.6305], ["O", 0.4423, 0.9641, 0.7544], ["O", 0.6222, 0.4713, 0.6513], ["Ca", 0.3227, 0.439, 0.9386], ["Ga", 0.7866, 0.6348, 0.8148], ["Ca", 0.5185, 0.6858, 0.632], ["O", 0.5254, 0.671, 0.6792], ["Ga", 0.793, 0.8244, 0.7663], ["O", 0.3019, 0.7401, 0.8683], ["Ca", 0.8275, 0.4914, 0.6315], ["Ga", 0.0077, 0.1876, 0.6168], ["O", 0.6122, 0.5144, 0.7984], ["O", 0.0001, 0.5815, 0.6683], ["O", 0.673, 0.8817, 0.7849], ["O", 0.9284, 0.8178, 0.6799], ["O", 0.8204, 0.158, 0.9671], ["Ga", 0.1399, 0.6306, 0.7343], ["O", 0.8525, 0.6887, 0.9656], ["O", 0.5077, 0.0063, 0.605], ["O", 0.2925, 0.2535, 0.9045], ["O", 0.1157, 0.4771, 0.8441], ["Ca", 0.6748, 0.9911, 0.9375], ["O", 0.3351, 0.7837, 0.8144], ["O", 0.3496, 0.484, 0.7745], ["O", 0.5311, 0.2447, 0.7641], ["O", 0.5172, 0.4996, 0.9646], ["O", 0.0723, 0.168, 0.7075], ["Ca", 0.1272, 0.7984, 0.7929], ["Ca", 0.5583, 0.4707, 0.7507], ["O", 0.0003, 0.5026, 0.6042], ["Ca", 0.9863, 0.9162, 0.9457], ["O", 0.7654, 0.2062, 0.7763], ["O", 0.3565, 0.2017, 0.6043], ["Ca", 0.1629, 0.3307, 0.7416], ["Ca", 0.5791, 0.2728, 0.8114], ["Ga", 0.3646, 0.5631, 0.6978], ["O", 0.1785, 0.8489, 0.605], ["O", 0.3294, 0.6773, 0.7229], ["Ga", 0.3543, 0.0804, 0.7548], ["Ga", 0.0172, 0.4366, 0.6854], ["O", 0.828, 0.166, 0.6048], ["Ca", 0.448, 0.1334, 0.9391], ["O", 0.0091, 0.0247, 0.6023], ["Ca", 0.0578, 0.966, 0.726], ["O", 0.6943, 0.9438, 0.6529], ["Ca", 0.4224, 0.747, 0.771], ["Ca", 0.8311, 0.0695, 0.6884], ["O", 0.0329, 0.439, 0.7238], ["Ca", 0.1285, 0.0903, 0.8153], ["Ga", 0.3369, 0.9, 0.845], ["O", 0.3065, 0.1666, 0.9664], ["O", 0.3197, 0.2332, 0.6647], ["Ga", 0.0118, 0.7984, 0.8679], ["O", 0.1123, 0.7752, 0.7208], ["O", 0.647, 0.3157, 0.9649], ["O", 0.9727, 0.2039, 0.8094], ["O", 0.8483, 0.2867, 0.6728], ["O", 0.3379, 0.6489, 0.9644], ["O", 0.8408, 0.6776, 0.6054], ["O", 0.0861, 0.1761, 0.8594], ["Ca", 0.3326, 0.0322, 0.6346], ["O", 0.9028, 0.7877, 0.7927], ["O", 0.6829, 0.841, 0.6029], ["Ga", 0.8274, 0.4817, 0.8574], ["O", 0.1569, 0.8517, 0.9647], ["O", 0.4189, 0.5473, 0.839], ["O", 0.0569, 0.9189, 0.8973], ["O", 0.0008, 0.1387, 0.6526], ["O", 0.3465, 0.6745, 0.6042], ["O", 0.8281, 0.6799, 0.8521], ["Ga", 0.0993, 0.12, 0.8964], ["Ga", 0.9892, 0.2662, 0.8472], ["O", 0.2491, 0.8518, 0.6663], ["O", 0.7242, 0.6964, 0.7382], ["Ga", 0.4122, 0.274, 0.6982], ["O", 0.6105, 0.359, 0.7051], ["O", 0.9935, 0.4976, 0.9641], ["O", 0.4981, 0.0784, 0.8454], ["O", 0.6043, 0.1165, 0.9074], ["O", 0.1654, 0.3428, 0.6033], ["O", 0.1942, 0.4446, 0.6756], ["Ga", 0.1328, 0.5673, 0.88], ["Ca", 0.1791, 0.6802, 0.9428], ["O", 0.3216, 0.097, 0.7176], ["Ga", 0.0693, 0.7676, 0.6821], ["Ga", 0.1601, 0.2473, 0.6738], ["Ca", 0.8645, 0.867, 0.6334], ["O", 0.9262, 0.0271, 0.7587], ["O", 0.1462, 0.3197, 0.9666], ["Ga", 0.6683, 0.2451, 0.6855], ["Ga", 0.5134, 0.3677, 0.6216], ["Ca", 0.6976, 0.6164, 0.69], ["O", 0.1608, 0.4972, 0.9111], ["Ca", 0.4051, 0.9185, 0.7021], ["O", 0.1344, 0.6174, 0.7721], ["O", 0.4949, 0.9895, 0.9648], ["O", 0.3781, 0.4125, 0.7169]]}, "structure_after_r2scan": {"lattice_angstrom": [[9.228, 5.328, 0.0], [-9.228, 5.328, 0.0], [0.0, 0.0, 48.128]], "sites_fractional": [["Si", 0.0001, 0.4992, 0.5701], ["Si", 0.1681, 0.8352, 0.5713], ["Si", 0.0037, 0.0016, 0.5677], ["Si", 0.1701, 0.3372, 0.5691], ["Si", 0.3379, 0.6689, 0.5704], ["Si", 0.3375, 0.1718, 0.5697], ["Si", 0.5007, 0.5019, 0.5681], ["Si", 0.6707, 0.8339, 0.5681], ["Si", 0.5017, 0.0007, 0.5697], ["Si", 0.666, 0.3336, 0.5684], ["Si", 0.8348, 0.666, 0.5711], ["Si", 0.8344, 0.1672, 0.5678], ["C", 0.1689, 0.6681, 0.5576], ["C", 0.3353, 0.0023, 0.5576], ["C", 0.1706, 0.1698, 0.5562], ["C", 0.3346, 0.5023, 0.5562], ["C", 0.5029, 0.8353, 0.5565], ["C", 0.5012, 0.3354, 0.5556], ["C", 0.6694, 0.6674, 0.5564], ["C", 0.8358, 0.0015, 0.5554], ["C", 0.6677, 0.1669, 0.5564], ["C", 0.8342, 0.5003, 0.5567], ["C", 0.0012, 0.8329, 0.557], ["C", 0.0011, 0.3336, 0.5563], ["Si", 0.167, 0.667, 0.5179], ["Si", 0.3335, 0.0001, 0.5177], ["Si", 0.1678, 0.1674, 0.517], ["Si", 0.3331, 0.5003, 0.5171], ["Si", 0.5, 0.8335, 0.5172], ["Si", 0.4999, 0.3336, 0.5168], ["Si", 0.6675, 0.6667, 0.5171], ["Si", 0.8336, 0.0002, 0.5166], ["Si", 0.6668, 0.1665, 0.517], ["Si", 0.8336, 0.5005, 0.5174], ["Si", 0.0001, 0.8326, 0.5175], ["Si", 0.0001, 0.3334, 0.517], ["C", 0.1667, 0.5, 0.5041], ["C", 0.3333, 0.8333, 0.5041], ["C", 0.1667, 1.0, 0.5041], ["C", 0.3333, 0.3333, 0.5041], ["C", 0.5, 0.6667, 0.5041], ["C", 0.5, 0.1667, 0.5041], ["C", 0.6667, 0.5, 0.5041], ["C", 0.8333, 0.8333, 0.5041], ["C", 0.6667, 1.0, 0.5041], ["C", 0.8333, 0.3333, 0.5041], ["C", 0.0, 0.6667, 0.5041], ["C", 0.0, 0.1667, 0.5041], ["Si", 0.1667, 0.5, 0.4648], ["Si", 0.3333, 0.8333, 0.4648], ["Si", 0.1667, 1.0, 0.4648], ["Si", 0.3333, 0.3333, 0.4648], ["Si", 0.5, 0.6667, 0.4648], ["Si", 0.5, 0.1667, 0.4648], ["Si", 0.6667, 0.5, 0.4648], ["Si", 0.8333, 0.8333, 0.4648], ["Si", 0.6667, 1.0, 0.4648], ["Si", 0.8333, 0.3333, 0.4648], ["Si", 0.0, 0.6667, 0.4648], ["Si", 0.0, 0.1667, 0.4648], ["C", 0.1667, 0.6667, 0.4517], ["C", 0.3333, 0.0, 0.4517], ["C", 0.1667, 0.1667, 0.4517], ["C", 0.3333, 0.5, 0.4517], ["C", 0.5, 0.8333, 0.4517], ["C", 0.5, 0.3333, 0.4517], ["C", 0.6667, 0.6667, 0.4517], ["C", 0.8333, 0.0, 0.4517], ["C", 0.6667, 0.1667, 0.4517], ["C", 0.8333, 0.5, 0.4517], ["C", 0.0, 0.8333, 0.4517], ["C", 0.0, 0.3333, 0.4517], ["Si", 0.1667, 0.6667, 0.4124], ["Si", 0.3333, 0.0, 0.4124], ["Si", 0.1667, 0.1667, 0.4124], ["Si", 0.3333, 0.5, 0.4124], ["Si", 0.5, 0.8333, 0.4124], ["Si", 0.5, 0.3333, 0.4124], ["Si", 0.6667, 0.6667, 0.4124], ["Si", 0.8333, 0.0, 0.4124], ["Si", 0.6667, 0.1667, 0.4124], ["Si", 0.8333, 0.5, 0.4124], ["Si", 0.0, 0.8333, 0.4124], ["Si", 0.0, 0.3333, 0.4124], ["C", 1.0, 0.5, 0.3995], ["C", 0.1667, 0.8333, 0.3995], ["C", 0.0, 0.0, 0.3995], ["C", 0.1667, 0.3333, 0.3995], ["C", 0.3333, 0.6667, 0.3995], ["C", 0.3333, 0.1667, 0.3995], ["C", 0.5, 0.5, 0.3995], ["C", 0.6667, 0.8333, 0.3995], ["C", 0.5, 1.0, 0.3995], ["C", 0.6667, 0.3333, 0.3995], ["C", 0.8333, 0.6667, 0.3995], ["C", 0.8333, 0.1667, 0.3995], ["Si", 1.0, 0.5, 0.3601], ["Si", 0.1667, 0.8333, 0.3601], ["Si", 0.0, 0.0, 0.3601], ["Si", 0.1667, 0.3333, 0.3601], ["Si", 0.3333, 0.6667, 0.3601], ["Si", 0.3333, 0.1667, 0.3601], ["Si", 0.5, 0.5, 0.3601], ["Si", 0.6667, 0.8333, 0.3601], ["Si", 0.5, 1.0, 0.3601], ["Si", 0.6667, 0.3333, 0.3601], ["Si", 0.8333, 0.6667, 0.3601], ["Si", 0.8333, 0.1667, 0.3601], ["C", 0.1667, 0.6667, 0.347], ["C", 0.3333, 0.0, 0.347], ["C", 0.1667, 0.1667, 0.347], ["C", 0.3333, 0.5, 0.347], ["C", 0.5, 0.8333, 0.347], ["C", 0.5, 0.3333, 0.347], ["C", 0.6667, 0.6667, 0.347], ["C", 0.8333, 0.0, 0.347], ["C", 0.6667, 0.1667, 0.347], ["C", 0.8333, 0.5, 0.347], ["C", 0.0, 0.8333, 0.347], ["C", 0.0, 0.3333, 0.347], ["H", 0.1667, 0.6667, 0.3248], ["H", 0.3333, 0.0, 0.3248], ["H", 0.1667, 0.1667, 0.3248], ["H", 0.3333, 0.5, 0.3248], ["H", 0.5, 0.8333, 0.3248], ["H", 0.5, 0.3333, 0.3248], ["H", 0.6667, 0.6667, 0.3248], ["H", 0.8333, 0.0, 0.3248], ["H", 0.6667, 0.1667, 0.3248], ["H", 0.8333, 0.5, 0.3248], ["H", 0.0, 0.8333, 0.3248], ["H", 0.0, 0.3333, 0.3248], ["Si", 0.9955, 0.4956, 0.9982], ["Si", 0.1684, 0.8367, 0.9979], ["Si", 0.9991, 0.0021, 0.01], ["Si", 0.1598, 0.3318, 0.0009], ["Si", 0.3375, 0.6642, 0.9981], ["Si", 0.3302, 0.1669, 0.9995], ["Si", 0.4997, 0.4966, 0.9986], ["Si", 0.6732, 0.829, 0.9987], ["Si", 0.4977, 0.9942, 0.9994], ["Si", 0.659, 0.3237, 0.9987], ["Si", 0.8315, 0.6625, 0.9999], ["Si", 0.8277, 0.1637, 0.0004], ["C", 0.1662, 0.6665, 0.0109], ["C", 0.3321, 0.9996, 0.0123], ["C", 0.1664, 0.1679, 0.0143], ["C", 0.3324, 0.4965, 0.0124], ["C", 0.5038, 0.8304, 0.0121], ["C", 0.4975, 0.3307, 0.0128], ["C", 0.666, 0.6623, 0.0128], ["C", 0.8312, 0.9991, 0.0143], ["C", 0.6622, 0.1622, 0.0133], ["C", 0.8294, 0.495, 0.012], ["C", 0.9994, 0.8327, 0.0126], ["C", 0.9947, 0.3314, 0.0134], ["Si", 0.1672, 0.6668, 0.051], ["Si", 0.3338, 0.9998, 0.0517], ["Si", 0.1678, 0.168, 0.0536], ["Si", 0.3335, 0.5, 0.0517], ["Si", 0.5007, 0.8323, 0.0515], ["Si", 0.5, 0.3328, 0.0518], ["Si", 0.6653, 0.6649, 0.0519], ["Si", 0.8317, 1.0, 0.0535], ["Si", 0.6657, 0.1665, 0.0521], ["Si", 0.8317, 0.4981, 0.0515], ["Si", 0.0, 0.8323, 0.0531], ["Si", 0.9988, 0.3339, 0.0522], ["C", 0.1667, 0.5, 0.0653], ["C", 0.3333, 0.8333, 0.0653], ["C", 0.1667, 1.0, 0.0653], ["C", 0.3333, 0.3333, 0.0653], ["C", 0.5, 0.6667, 0.0653], ["C", 0.5, 0.1667, 0.0653], ["C", 0.6667, 0.5, 0.0653], ["C", 0.8333, 0.8333, 0.0653], ["C", 0.6667, 1.0, 0.0653], ["C", 0.8333, 0.3333, 0.0653], ["C", 0.0, 0.6667, 0.0653], ["C", 0.0, 0.1667, 0.0653], ["Si", 0.1667, 0.5, 0.1046], ["Si", 0.3333, 0.8333, 0.1046], ["Si", 0.1667, 1.0, 0.1046], ["Si", 0.3333, 0.3333, 0.1046], ["Si", 0.5, 0.6667, 0.1046], ["Si", 0.5, 0.1667, 0.1046], ["Si", 0.6667, 0.5, 0.1046], ["Si", 0.8333, 0.8333, 0.1046], ["Si", 0.6667, 1.0, 0.1046], ["Si", 0.8333, 0.3333, 0.1046], ["Si", 0.0, 0.6667, 0.1046], ["Si", 0.0, 0.1667, 0.1046], ["C", 0.1667, 0.6667, 0.1177], ["C", 0.3333, 0.0, 0.1177], ["C", 0.1667, 0.1667, 0.1177], ["C", 0.3333, 0.5, 0.1177], ["C", 0.5, 0.8333, 0.1177], ["C", 0.5, 0.3333, 0.1177], ["C", 0.6667, 0.6667, 0.1177], ["C", 0.8333, 0.0, 0.1177], ["C", 0.6667, 0.1667, 0.1177], ["C", 0.8333, 0.5, 0.1177], ["C", 0.0, 0.8333, 0.1177], ["C", 0.0, 0.3333, 0.1177], ["Si", 0.1667, 0.6667, 0.157], ["Si", 0.3333, 0.0, 0.157], ["Si", 0.1667, 0.1667, 0.157], ["Si", 0.3333, 0.5, 0.157], ["Si", 0.5, 0.8333, 0.157], ["Si", 0.5, 0.3333, 0.157], ["Si", 0.6667, 0.6667, 0.157], ["Si", 0.8333, 0.0, 0.157], ["Si", 0.6667, 0.1667, 0.157], ["Si", 0.8333, 0.5, 0.157], ["Si", 0.0, 0.8333, 0.157], ["Si", 0.0, 0.3333, 0.157], ["C", 1.0, 0.5, 0.1699], ["C", 0.1667, 0.8333, 0.1699], ["C", 0.0, 0.0, 0.1699], ["C", 0.1667, 0.3333, 0.1699], ["C", 0.3333, 0.6667, 0.1699], ["C", 0.3333, 0.1667, 0.1699], ["C", 0.5, 0.5, 0.1699], ["C", 0.6667, 0.8333, 0.1699], ["C", 0.5, 1.0, 0.1699], ["C", 0.6667, 0.3333, 0.1699], ["C", 0.8333, 0.6667, 0.1699], ["C", 0.8333, 0.1667, 0.1699], ["Si", 1.0, 0.5, 0.2093], ["Si", 0.1667, 0.8333, 0.2093], ["Si", 0.0, 0.0, 0.2093], ["Si", 0.1667, 0.3333, 0.2093], ["Si", 0.3333, 0.6667, 0.2093], ["Si", 0.3333, 0.1667, 0.2093], ["Si", 0.5, 0.5, 0.2093], ["Si", 0.6667, 0.8333, 0.2093], ["Si", 0.5, 1.0, 0.2093], ["Si", 0.6667, 0.3333, 0.2093], ["Si", 0.8333, 0.6667, 0.2093], ["Si", 0.8333, 0.1667, 0.2093], ["C", 0.1667, 0.6667, 0.2224], ["C", 0.3333, 0.0, 0.2224], ["C", 0.1667, 0.1667, 0.2224], ["C", 0.3333, 0.5, 0.2224], ["C", 0.5, 0.8333, 0.2224], ["C", 0.5, 0.3333, 0.2224], ["C", 0.6667, 0.6667, 0.2224], ["C", 0.8333, 0.0, 0.2224], ["C", 0.6667, 0.1667, 0.2224], ["C", 0.8333, 0.5, 0.2224], ["C", 0.0, 0.8333, 0.2224], ["C", 0.0, 0.3333, 0.2224], ["H", 0.1667, 0.6667, 0.2446], ["H", 0.3333, 0.0, 0.2446], ["H", 0.1667, 0.1667, 0.2446], ["H", 0.3333, 0.5, 0.2446], ["H", 0.5, 0.8333, 0.2446], ["H", 0.5, 0.3333, 0.2446], ["H", 0.6667, 0.6667, 0.2446], ["H", 0.8333, 0.0, 0.2446], ["H", 0.6667, 0.1667, 0.2446], ["H", 0.8333, 0.5, 0.2446], ["H", 0.0, 0.8333, 0.2446], ["H", 0.0, 0.3333, 0.2446], ["Ga", 0.4046, 0.4001, 0.8055], ["Ca", 0.9746, 0.2917, 0.939], ["O", 0.4951, 0.1068, 0.6732], ["O", 0.6592, 0.0793, 0.7168], ["O", 0.4979, 0.4998, 0.6022], ["O", 0.8358, 0.4445, 0.8175], ["Ga", 0.808, 0.0197, 0.7865], ["O", 0.7157, 0.8411, 0.966], ["O", 0.8242, 0.2387, 0.8601], ["O", 0.3475, 0.2169, 0.819], ["O", 0.9757, 0.5618, 0.8792], ["O", 0.1424, 0.839, 0.8398], ["Ga", 0.3, 0.5833, 0.8361], ["Ca", 0.6931, 0.5005, 0.9429], ["Ga", 0.6186, 0.1357, 0.8722], ["O", 0.1766, 0.96, 0.775], ["O", 0.6212, 0.3126, 0.863], ["Ga", 0.61, 0.0902, 0.7522], ["Ca", 0.1725, 0.6585, 0.6284], ["Ca", 0.3858, 0.2954, 0.8638], ["O", 0.9767, 0.0817, 0.9211], ["Ca", 0.9591, 0.3638, 0.7939], ["O", 0.6505, 0.326, 0.6024], ["Ga", 0.6651, 0.9942, 0.6199], ["O", 0.4285, 0.9152, 0.7536], ["O", 0.6066, 0.4412, 0.6517], ["Ca", 0.3077, 0.3559, 0.9401], ["Ga", 0.7705, 0.583, 0.815], ["Ca", 0.5137, 0.6663, 0.6326], ["O", 0.5142, 0.6442, 0.6791], ["Ga", 0.7749, 0.7722, 0.767], ["O", 0.2957, 0.6936, 0.8673], ["Ca", 0.8195, 0.4698, 0.6314], ["Ga", 0.0122, 0.177, 0.6169], ["O", 0.5991, 0.461, 0.7982], ["O", 0.994, 0.5503, 0.6672], ["O", 0.6545, 0.8282, 0.7859], ["O", 0.9173, 0.7822, 0.6791], ["O", 0.8132, 0.145, 0.9672], ["Ga", 0.1226, 0.588, 0.7338], ["O", 0.8481, 0.6732, 0.9661], ["O", 0.5123, 0.0036, 0.6046], ["O", 0.2969, 0.1921, 0.9037], ["O", 0.1047, 0.428, 0.8441], ["Ca", 0.6542, 0.9689, 0.9405], ["O", 0.3173, 0.7304, 0.8133], ["O", 0.3343, 0.4331, 0.774], ["O", 0.5172, 0.193, 0.7651], ["O", 0.5089, 0.4936, 0.9645], ["O", 0.047, 0.1262, 0.7081], ["Ca", 0.1055, 0.7417, 0.7931], ["Ca", 0.5402, 0.4148, 0.7488], ["O", 0.9941, 0.4918, 0.6037], ["Ca", 0.9695, 0.896, 0.9487], ["O", 0.7484, 0.1524, 0.7794], ["O", 0.3521, 0.1881, 0.6043], ["Ca", 0.1608, 0.3092, 0.7385], ["Ca", 0.5699, 0.2251, 0.8117], ["Ga", 0.3546, 0.5226, 0.6968], ["O", 0.1728, 0.8409, 0.6052], ["O", 0.309, 0.6236, 0.7235], ["Ga", 0.3396, 0.0315, 0.7552], ["Ga", 0.0018, 0.4008, 0.6843], ["O", 0.8331, 0.1556, 0.6036], ["Ca", 0.4361, 0.1124, 0.9389], ["O", 0.0062, 0.0136, 0.6018], ["Ca", 0.0478, 0.9325, 0.7269], ["O", 0.6602, 0.9194, 0.6533], ["Ca", 0.4065, 0.6968, 0.7699], ["Ca", 0.8122, 0.0346, 0.6873], ["O", 0.0072, 0.399, 0.7227], ["Ca", 0.115, 0.0395, 0.8145], ["Ga", 0.3242, 0.8494, 0.8439], ["O", 0.3116, 0.1734, 0.9662], ["O", 0.2937, 0.1896, 0.6638], ["Ga", 0.9962, 0.7479, 0.8676], ["O", 0.0977, 0.7355, 0.7208], ["O", 0.6418, 0.3088, 0.9647], ["O", 0.9559, 0.147, 0.8114], ["O", 0.8282, 0.2536, 0.6723], ["O", 0.3451, 0.6605, 0.9648], ["O", 0.8341, 0.6639, 0.6052], ["O", 0.0884, 0.1378, 0.8597], ["Ca", 0.3347, 0.0179, 0.635], ["O", 0.8854, 0.7372, 0.7934], ["O", 0.6814, 0.8418, 0.6025], ["Ga", 0.8192, 0.4312, 0.8566], ["O", 0.1574, 0.8467, 0.9639], ["O", 0.4053, 0.4961, 0.8379], ["O", 0.0339, 0.8701, 0.8962], ["O", 0.9849, 0.1096, 0.6521], ["O", 0.3513, 0.6723, 0.6042], ["O", 0.812, 0.6283, 0.8522], ["Ga", 0.0982, 0.0741, 0.8963], ["Ga", 0.9812, 0.2184, 0.8484], ["O", 0.2362, 0.8241, 0.6656], ["O", 0.7027, 0.6473, 0.7387], ["Ga", 0.413, 0.2183, 0.6936], ["O", 0.6084, 0.3388, 0.7083], ["O", 0.9908, 0.4867, 0.9642], ["O", 0.4877, 0.0253, 0.8438], ["O", 0.5822, 0.0744, 0.9065], ["O", 0.1642, 0.336, 0.6034], ["O", 0.1771, 0.4032, 0.6764], ["Ga", 0.1278, 0.5243, 0.8802], ["Ca", 0.1766, 0.6647, 0.9433], ["O", 0.3032, 0.0612, 0.7191], ["Ga", 0.0589, 0.7329, 0.6823], ["Ga", 0.1426, 0.2068, 0.6752], ["Ca", 0.8843, 0.8484, 0.6332], ["O", 0.9101, 0.9738, 0.7607], ["O", 0.1415, 0.315, 0.9678], ["Ga", 0.6664, 0.2195, 0.6911], ["Ga", 0.5074, 0.3535, 0.6203], ["Ca", 0.6815, 0.5807, 0.6906], ["O", 0.1603, 0.4635, 0.9115], ["Ca", 0.3974, 0.8951, 0.7003], ["O", 0.1173, 0.5648, 0.7715], ["O", 0.4912, 0.9852, 0.9658], ["O", 0.3673, 0.3696, 0.7138]]}, "definitions": "The barrier for holes is the channel's valence edge less the insulator's, and that for electrons is the insulator's conduction edge less the channel's. By our own rule, the glass's valence edge passes over one filled level for every 20 anions, which in oxides usually puts it 0.2 to 0.7 eV under the highest, and with nitrogen can put it further. Its conduction edge passes over up to as many empty levels that are spread over fewer than ten atoms.", "run_times": ["r²SCAN and HSE06 on the channel's crystal (8 atoms): 8 s on 16 vCPUs (Intel Xeon).", "melt, quench and vibrations of the glass with PET-MAD, 6 runs (117 atoms): 2,626 to 3,286 s each on 4 vCPUs (AMD EPYC).", "r²SCAN relaxation of the glass in the DFT code, 6 runs (117 atoms): 103 to 549 s each on 16 vCPUs (AMD EPYC, Intel Xeon).", "levels of the glass in the DFT code, once with HSE06 and twice with dielectric-dependent PBE0, 6 runs (117 atoms): 407 to 944 s each on 16 vCPUs (AMD EPYC, Intel Xeon).", "melt and quench of the insulator on the channel with PET-MAD, 10 runs (288 atoms): 777 to 1,536 s each on 16 vCPUs (AMD EPYC, Intel Xeon).", "r²SCAN relaxation of the stack in the DFT code, 10 runs (384 atoms): 217 to 738 s each on 16 vCPUs (AMD EPYC, Intel Xeon)."]}